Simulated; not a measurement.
{"formula": "BaB4O7", "space_group": "Pmn2_1", "property": "lattice thermal conductivity", "of": {"temperature_K": 600}, "method": {"name": "the phonons' Boltzmann equation with three-phonon, four-phonon and isotope scattering, and wave-like tunnelling between branches, on forces from r²SCAN", "program": "The DFT code, phono3py 4.13 and FourPhonon 1.3, with our own scripts for the force constants", "known_error": "In our test of r²SCAN near 300 K on 44 crystals that are bonded in three dimensions, it lay typically 13% above single crystals' measured values and 50% above polycrystals', and one in ten was off by a factor of 2."}, "notes": ["The crystal is taken as perfectly ordered, and any mixing of its elements on one kind of site, as in a solid solution, would usually lower the conductivity, and greatly if their masses differ widely.", "The conductivity is a mean over directions, for the perfect lattice as it is at 0 K, whether or not that survives to this temperature.", "The force constants were fitted to the forces in 70 randomly displaced supercells, with Born charges found by perturbation theory with r²SCAN.", "The strongest bonds set the cubic forces' share, which says little of a loosely held atom.", "The carriers' medians are weighted by the heat that each mode carries, and that of the free path needn't be the product of the other two. These medians follow whichever modes still carry the heat, so more scattering can raise them.", "Branches are counted from the lowest at each wavevector.", "The phonons' mesh has 243 wavevectors, and a listed mode's share of the heat is that of all its equivalent wavevectors together. The modes nearest Γ also stand for the longer waves that the mesh misses, so their shares, and those of the lowest frequencies, depend on the mesh.", "Tunnelling between branches is in the conductivity, and is left out of the shares of the heat and of the medians.", "Wavevectors q are in the reciprocal axes of the conventional cell.", "The remaining notes are on the crystal's structure and ground state.", "The gap in r²SCAN is typically 20 to 30% too narrow, by our tests."], "values": {"conductivity_W_per_m_K": 7.0, "conductivity_by_axis_W_per_m_K": {"a": 6.6, "b": 7.5, "c": 6.9}, "isotopically_pure_conductivity_W_per_m_K": 7.1, "conductivity_in_100_nm_grains_W_per_m_K": 5.0, "conductivity_by_axis_within_one_100_nm_grain_W_per_m_K": {"a": 4.6, "b": 5.3, "c": 5.2}, "frequency_below_which_heat_is_carried_in_100_nm_grains_cm-1": {"50%": 172, "90%": 571}, "percent_of_heat_by_the_lowest_three_branches_in_100_nm_grains": 41, "lattice_thermal_diffusivity_mm2_per_s": 1.9, "isochoric_heat_capacity_MJ_per_m3_K": 3.77, "heat_carriers": {"median_free_path_nm": 34, "median_speed_km_per_s": 3.7, "median_lifetime_ps": 9.2, "percent_of_heat_capacity_that_carries_half_the_heat": 0.4}, "frequency_below_which_heat_is_carried_cm-1": {"50%": 79, "90%": 443}, "percent_of_heat_by_frequency_cm-1": {"0 to 100": 59, "100 to 200": 12, "200 to 300": 10, "300 to 400": 7, "400 to 500": 4, "500 to 600": 2, "600 to 700": 2, "over 700": 5}, "percent_of_heat_by_branch": {"1": 24, "2": 22, "3": 13, "4": 1, "5": 4, "6": 1, "7 to 72": 36}, "modes_that_carry_the_most_heat": [{"branch": 1, "at": "q = (0, 1/9, 0)", "equivalent_wavevectors": 2, "frequency_cm-1": 40, "speed_km_per_s": 4.6, "lifetime_ps": 49, "percent_of_heat": 4.4}, {"branch": 1, "at": "q = (0, 0, 1/9)", "equivalent_wavevectors": 2, "frequency_cm-1": 43, "speed_km_per_s": 4.6, "lifetime_ps": 44, "percent_of_heat": 4.2}, {"branch": 3, "at": "q = (0, 1/9, 0)", "equivalent_wavevectors": 2, "frequency_cm-1": 68, "speed_km_per_s": 7.2, "lifetime_ps": 19, "percent_of_heat": 4.1}, {"branch": 2, "at": "q = (0, 1/9, 0)", "equivalent_wavevectors": 2, "frequency_cm-1": 45, "speed_km_per_s": 5.2, "lifetime_ps": 36, "percent_of_heat": 4.1}, {"branch": 3, "at": "q = (1/3, 0, 0)", "equivalent_wavevectors": 2, "frequency_cm-1": 79, "speed_km_per_s": 6.7, "lifetime_ps": 14, "percent_of_heat": 3.9}, {"branch": 2, "at": "q = (0, 0, 1/9)", "equivalent_wavevectors": 2, "frequency_cm-1": 47, "speed_km_per_s": 5.0, "lifetime_ps": 29, "percent_of_heat": 3.4}, {"branch": 2, "at": "q = (1/3, 0, 0)", "equivalent_wavevectors": 2, "frequency_cm-1": 54, "speed_km_per_s": 4.8, "lifetime_ps": 24, "percent_of_heat": 3.4}, {"branch": 1, "at": "q = (1/3, 1/9, 0)", "equivalent_wavevectors": 4, "frequency_cm-1": 59, "speed_km_per_s": 3.7, "lifetime_ps": 25, "percent_of_heat": 3.1}], "heat_capacity_weighted_anharmonic_linewidth_percent_of_frequency": 2.0, "cubic_forces_at_classical_thermal_displacements_percent_of_harmonic": 15, "four_phonon_percent_of_heat_carrying_phonons_scattering": 6, "tunnelling_percent_of_conductivity": 14}, "structure": {"cell": {"a": 10.951, "b": 4.52, "c": 4.301}, "sites": [["Ba", "2a", 0, 0.2199, 0], ["B", "4b", 0.1232, 0.6752, 0.4689], ["B", "4b", 0.2481, 0.8219, -0.0026], ["O", "2a", 0, 0.7529, 0.5701], ["O", "4b", 0.1377, 0.7347, 0.1404], ["O", "4b", 0.1482, 0.3656, 0.5344], ["O", "4b", 0.2174, 0.8766, 0.6441]], "relaxed_in": "r²SCAN", "starting_structure": "a calculated one from the Alexandria database"}, "ground_state": {"method": "r²SCAN", "program": "dft", "energy_above_hull_meV_per_atom": 0, "magnetic_order": "none"}, "notes_on_the_results": {"notes": ["The conductivity would be 5% higher without four-phonon scattering, and unchanged in the relaxation-time approximation.", "Our own correction for the longest sound waves, which phono3py's mesh samples poorly, gives 17% of the conductivity.", "The grains' walls are taken to scatter every phonon. The conductivity in grains includes 0.96 W/(m K) of tunnelling, which was calculated again with the walls' scattering added to the modes' widths. The values by axis within one grain include tunnelling.", "Tunnelling isn't calculated again for the mean values without four-phonon scattering and with one isotope of each element, but is held at 0.96 W/(m K).", "By the fitted force constants, the lowest optical mode at Γ is 94 cm⁻¹, moving the atoms mostly along b, with 93% of its kinetic energy on Ba; and the lowest mode of the waves that double the cell, at q = (1/2, 0, 0), is 73 cm⁻¹, with 70% of its kinetic energy on Ba and 22% on O. A mode can be low because its atoms are heavy, so these shares needn't show which atom is held most loosely.", "A separate calculation of its harmonic spectrum, by frozen waves, found no imaginary mode at its own wavevectors."]}, "run_times": {"this_property": ["Drawing of randomly displaced supercells: 3 s on 4 vCPUs (AMD EPYC).", "r²SCAN single point, 64 runs: from 6 s (72 atoms, 2×2×2 k-mesh) to 23 s (96 atoms, 4 k-points) on 16 vCPUs, summing to 10 min.", "r²SCAN single point, 10 runs: from 7 s (72 atoms, 4 k-points) to 16 s (96 atoms, 2 k-points) on 4 vCPUs (AMD EPYC), summing to 2.0 min.", "r²SCAN DFPT permittivity and Born charges with their ground state (24 atoms, 48 k-points, further k-points of its own for the field's response): 12 s on 16 vCPUs (AMD EPYC).", "phono3py and FourPhonon, phonon Boltzmann transport with three-phonon scattering and randomly sampled four-phonon processes, after a fit of force constants to given forces (24 atoms, 243 three-phonon q-points): 8.8 min on 16 vCPUs (AMD EPYC).", "Together these used 5.4 vCPU-hours."]}}